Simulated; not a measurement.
{"formula": "InN", "space_group": "P6_3mc", "property": "sound speeds, the Debye temperature, and rough estimates of the thermal conductivity", "method": {"name": "Christoffel's equation for sound, starting from the crystal as relaxed in revTPSS", "program": "VASP 6.6.1", "run_in": "revTPSS", "by_quantity": ["Debye temperature, longitudinal speed of sound, transverse speed of sound: revTPSS, from the elastic constants"], "in_general": "The elastic constants, from strained cells in the ground state's own method, give the speeds and the Debye temperature. Cahill's model gives the conductivity of a glass, and Slack's formula a rough one for the crystal, with no scattering calculated and the anharmonicity guessed from Poisson's ratio. In our test on 51 measured crystals, with r²SCAN's elastic constants, Slack's was typically off by a factor of 2.6, either way. The ground state's own program gives the stresses. Our own scripts fit the elastic constants to them, and apply the published formulas."}, "structure": {"cell": {"a": 3.558, "c": 5.73}, "sites": [["In", "2b", "1/3", "2/3", 0], ["N", "2b", "1/3", "2/3", 0.3797]], "relaxed_in": "revTPSS", "starting_structure": "a measured one from the Crystallography Open Database"}, "values": {"longitudinal_sound_speed_of_a_polycrystal_in_km/s": 5.35, "shear_sound_speed_of_a_polycrystal_in_km/s": 2.66, "Debye_mean_of_the_sound_speeds_in_km/s": 2.99, "highest_sound_speed_in_any_direction_in_km/s": 5.47, "lowest_sound_speed_in_any_direction_in_km/s": 2.52, "acoustic_impedance_of_a_polycrystal_in_MRayl": 36.5, "Debye_temperature_from_the_elastic_constants_in_K": 355, "least_lattice_thermal_conductivity_at_300_K_by_Cahill's_model_in_W/(m_K)": 0.85, "lattice_thermal_conductivity_at_300_K_by_Slack's_formula_in_W/(m_K)": null}, "notes_on_the_results": {"notes": ["Sound, from the elastic constants by VASP's revTPSS: in a polycrystal 5.35 km/s lengthwise and 2.66 in shear, from a bulk modulus of 131 GPa, a shear modulus of 48.3 GPa and a density of 6.81 g/cm³. Its acoustic impedance is 36.5 MRayl.", "The three waves' speeds in km/s are 5.45, 2.67 and 2.52 along a; 5.47, 2.52 and 2.52 along c. Over all directions they range from 2.52 to 5.47.", "Debye temperature: 355 K, from a mean speed of 2.99 km/s, which is over the single crystal's directions and weights the slowest waves most.", "Cahill's model gives 0.85 W/(m K) at 300 K for the conductivity that its lattice would have as a glass, which is roughly the least that it could have.", "In revTPSS it is a metal, whose electrons carry and scatter heat, so Slack's estimate is left out."]}, "run_times": {"this_calculation": ["The learned potential PET-OMat, finite-difference Hessian to precondition DFT's relaxation, 4 runs (4 atoms): 9 s each on 4 vCPUs (AMD EPYC), summing to 36 s.", "VASP, revTPSS relaxation in a fixed cell for the elastic constants, 2 runs (4 atoms, 5,733 k-points, 3 steps): 4.2 min each on 16 vCPUs (AMD EPYC).", "VASP, revTPSS relaxation in a fixed cell for the elastic constants, 2 runs (4 atoms, 5,733 k-points, 3 steps): 11 min each on 32 vCPUs.", "Together these used 14 vCPU-hours."]}}